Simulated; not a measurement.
{"formula": "RbNp2F8", "space_group": "C2/m", "property": "magnetic ground state among collinear orders", "method": {"name": "r²SCAN", "program": "dft", "known_error": "On compounds of Ce, Yb and the actinides in our tests, it told rightly whether a magnet has a net moment or is an antiferromagnet in 29 of 41, and gave moments to 30 of 43 that have no magnetic order."}, "notes": ["The moments are spins alone, and a site's is that within a sphere whose radius is about 0.4 of its atom's shortest bond.", "The values with spin–orbit coupling rest on a further run, with no atom moved and the spins started along c. All the others leave it out. A small change in an actinide's spin doesn't show that the coupling matters little.", "The polarisation is averaged over about 0.1 eV.", "A partly filled 5f shell has several states in r²SCAN, and a calculation can end in one that is up to 0.1 eV per atom above the lowest, with another gap and another ranking of the magnetic orders.", "The moments on neptunium are the spins alone, without the orbital moment, which opposes the spin and is usually as large or larger. The real moments on neptunium, and their order, may be quite different, or they may vanish.", "r²SCAN can give a metal moments that are too large, or that the real one lacks, and can choose the wrong order."], "caution": "Some of these results are doubtful; see the notes after them.", "structure": {"cell": {"a": 7.183, "b": 11.009, "c": 4.452, "beta": 99.36}, "sites": [["Rb", "2a", 0, 0, 0], ["Np", "4h", 0, 0.3237, 0.5], ["F", "4g", 0, 0.2636, 0], ["F", "4i", 0.3991, 0, 0.2339], ["F", "8j", 0.1908, 0.1461, 0.5701]], "relaxed_in": "r²SCAN", "starting_structure": "a calculated one from the Alexandria database"}, "values": {"magnetic_order": "ferromagnetic", "kind_of_order_is_decided_in_this_method": false, "net_moment_μB_per_formula_unit": 7.0, "magnetisation_T": 0.47, "site_moments_μB": {"Np": 3.06}, "spin_polarisation_at_fermi_level_percent": 100, "whole_band_gap_of_the_insulating_spin_eV": 6.46, "with_spin_orbit": {"sizes_of_spin_moments_μB": {"Np": 2.93}, "net_spin_moment_μB_per_formula_unit": 6.74}, "without_it_on_the_same_k_points": {"sizes_of_spin_moments_μB": {"Np": 3.06}, "net_spin_moment_μB_per_formula_unit": 7.0}, "list_of_orders_from_another_structure_or_filling": [{"order": "spins opposed in none of the Np–Np pairs at 3.87 Å, half at 3.95 Å and none at 4.47 Å", "energy_meV_per_magnetic_atom": -32}, {"order": "spins opposed in none of the Np–Np pairs at 3.87 Å, half at 3.95 Å and all at 4.47 Å", "energy_meV_per_magnetic_atom": -31}, {"order": "spins opposed in all of the Np–Np pairs at 3.87 Å, half at 3.95 Å and none at 4.47 Å", "energy_meV_per_magnetic_atom": -27}, {"order": "spins opposed in all of the Np–Np pairs at 3.87 Å, half at 3.95 Å and all at 4.47 Å", "energy_meV_per_magnetic_atom": -17.6}, {"order": "parallel spins", "energy_meV_per_magnetic_atom": 0}]}, "ground_state": {"method": "r²SCAN", "program": "dft", "energy_above_hull_meV_per_atom": 0}, "notes_on_the_results": {"notes": ["By their coarse meshes of k-points, the list's energies can be several meV off.", "The magnetic order is undecided, since the lowest states are too close to rank with confidence. One of them has opposed spins and no net moment, and the values are for another. The pairs that F bridges at over 140° are Np–F–Np at 4.45 Å (147°).", "This is the lowest state found from 12 collinear starts. The list's distances and energies, per Np, are from rougher runs with fewer k-points, on the structure to which parallel spins first relaxed. With the two compared states relaxed and with the full k-points, the best other state lies 0.1 meV per Np higher. The list leaves out further states, from +1.7 up.", "Parallel spins gain 43 meV per Np by a distortion that changes the crystal's symmetry, to which an opposed order led, and the comparison allows for that. Much of that gain may come from another filling of the f orbitals, and not from the atoms' moves.", "A distortion to a lower symmetry strains the crystal by up to 0.8% and shifts atoms by up to 0.06 Å, which is averaged out in the structure that is given. Before that averaging, Np has 8 F at 2.30 to 2.39 Å.", "The list is from before parallel spins gained 43 meV per Np, so its differences hold much of that gain, and aren't couplings of the spins.", "The ground state's Fermi level lies less than 0.1 eV above a gap of about 0.5 eV, with 1 electron between them for every 11 atoms, and about 0.1 eV below a gap of about 1.1 eV, with 1 hole between them for every 11 atoms. It is a half-metal, with its gap in the minority spin. r²SCAN puts the filled 5f levels of neptunium too high and the empty ones too low, which can close a gap, and then makes its magnetic order and spin polarisation unreliable. Such salts are usually insulators, so the real crystal may well have a gap."]}}